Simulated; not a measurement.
{"series": "On HfF₄(100), one Hf atom takes one CH₃COO after another", "what_changes": "their number", "about": "These values are gathered from the members' own records, and the series may have further members that aren't given here. A pair of members is compared in the methods that have both. The methods disagree on it if two put it in opposite orders, each by more than any stated margin, and it's otherwise too close to tell if one is within that margin. Signs are counted likewise. A percentage is null where the mean size is within the margin. Agreement between methods doesn't show that they're right.", "quantities": [{"quantity": "the energy to take up the last ligand from its acid, in eV", "methods_and_checks": ["A model of a step in thermal atomic layer etching. Materials and reagents are varied systematically, so this pair needn't be a known or workable etch. Each value is the energy of its equation's right side less the left, so a large positive one is a very unfavourable step. What isn't in square brackets is a gas. Each gas is the one written molecule, though some would condense or form dimers, as those of Al and Ga do strongly. Plane-wave PAW DFT, with no zero-point terms. Learned potentials proposed the structures, r²SCAN+rVV10 converged them, and any other method is a single point on those. RPBE has no dispersion term, so can put a state that dispersion binds, as it does a large adsorbed molecule, far too high. This sort missed our check against the temperatures at which chlorosilanes and TiCl₄ begin to etch fluoride powders, which tests only an order. Over 17 cases, the energy of an atom's whole removal from one flat face in r²SCAN+rVV10 put 28 of 38 like pairs (74%) in the measured order, where the mark was 75% and chance gives 50%. Those cases rest on seven slabs, and no other ligand or sort of surface was tested. With two or more ligands on the atom, one search alone can miss a far lower form. "], "members": [{"member": "1", "note": "[surface] + CH₃COOH → [Hf with 1 CH₃COO] + HF.", "r²SCAN+rVV10": -0.82, "HSE06-D3(BJ)": -0.79, "rev-vdW-DF2": -0.62, "RPBE": 0.11, "ωB97M-V": -0.86}, {"member": "2", "note": "[Hf with 1 CH₃COO] + CH₃COOH → [Hf with 2 CH₃COO] + HF.", "r²SCAN+rVV10": -0.53, "HSE06-D3(BJ)": -0.49, "rev-vdW-DF2": -0.31, "RPBE": 0.44, "ωB97M-V": -0.6}, {"member": "3", "note": "[Hf with 2 CH₃COO] + CH₃COOH → [Hf with 3 CH₃COO] + HF.", "r²SCAN+rVV10": -0.4, "HSE06-D3(BJ)": -0.36, "rev-vdW-DF2": -0.28, "RPBE": 0.37, "ωB97M-V": -0.49}, {"member": "4", "note": "[Hf with 3 CH₃COO] + CH₃COOH → [Hf with 4 CH₃COO] + HF. By a learned potential, the surface with 4 CH₃COO on its Hf atom and 4 F fewer is metastable by about 0.9 eV.", "r²SCAN+rVV10": 0.85, "HSE06-D3(BJ)": 0.97, "rev-vdW-DF2": 0.9, "RPBE": 1.59, "ωB97M-V": 0.74}], "agreement": {"margin": 0.03, "all methods but RPBE": {"on_each_member's_sign": {"agree": 4, "disagree": 0}, "on_each_pair's_order": {"agree": 5, "disagree": 0, "too_close_to_tell": 1}}, "all methods": {"on_each_member's_sign": {"agree": 1, "disagree": 3}, "on_each_pair's_order": {"agree": 5, "disagree": 1}}, "HSE06-D3(BJ) against r²SCAN+rVV10": {"on_each_member's_sign": {"agree": 4, "disagree": 0}, "on_each_pair's_order": {"agree": 6, "disagree": 0}, "mean_difference": 0.0575, "mean_absolute_difference_as_percent_of_the_mean_size": 8.8, "mean_absolute_difference_in_changes_between_members_as_percent_of_their_mean_size": 5.3}, "rev-vdW-DF2 against r²SCAN+rVV10": {"on_each_member's_sign": {"agree": 4, "disagree": 0}, "on_each_pair's_order": {"agree": 5, "disagree": 0, "too_close_to_tell": 1}, "mean_difference": 0.148, "mean_absolute_difference_as_percent_of_the_mean_size": 22.7, "mean_absolute_difference_in_changes_between_members_as_percent_of_their_mean_size": 11.5}, "ωB97M-V against r²SCAN+rVV10": {"on_each_member's_sign": {"agree": 4, "disagree": 0}, "on_each_pair's_order": {"agree": 6, "disagree": 0}, "mean_difference": -0.0775, "mean_absolute_difference_as_percent_of_the_mean_size": 11.9, "mean_absolute_difference_in_changes_between_members_as_percent_of_their_mean_size": 4.5}, "RPBE against r²SCAN+rVV10": {"on_each_member's_sign": {"agree": 1, "disagree": 3}, "on_each_pair's_order": {"agree": 5, "disagree": 1}, "mean_difference": 0.853, "mean_absolute_difference_as_percent_of_the_mean_size": 131.2, "mean_absolute_difference_in_changes_between_members_as_percent_of_their_mean_size": 16.5}}}, {"quantity": "the energy for the atom to leave with its ligands, in eV", "methods_and_checks": ["A model of a step in thermal atomic layer etching. Materials and reagents are varied systematically, so this pair needn't be a known or workable etch. Each value is the energy of its equation's right side less the left, so a large positive one is a very unfavourable step. What isn't in square brackets is a gas. Each gas is the one written molecule, though some would condense or form dimers, as those of Al and Ga do strongly. Plane-wave PAW DFT, with no zero-point terms. Learned potentials proposed the structures, r²SCAN+rVV10 converged them, and any other method is a single point on those. RPBE has no dispersion term, so can put a state that dispersion binds, as it does a large adsorbed molecule, far too high. This sort missed our check against the temperatures at which chlorosilanes and TiCl₄ begin to etch fluoride powders, which tests only an order. Over 17 cases, the energy of an atom's whole removal from one flat face in r²SCAN+rVV10 put 28 of 38 like pairs (74%) in the measured order, where the mark was 75% and chance gives 50%. Those cases rest on seven slabs, and no other ligand or sort of surface was tested. With two or more ligands on the atom, one search alone can miss a far lower form. "], "members": [{"member": "1", "note": "[Hf with 1 CH₃COO] → [vacancy] + HfF₃(CH₃COO).", "r²SCAN+rVV10": 4.52, "HSE06-D3(BJ)": 4.09, "rev-vdW-DF2": 3.44, "RPBE": 0.99, "ωB97M-V": 4.58}, {"member": "2", "note": "[Hf with 2 CH₃COO] → [vacancy] + HfF₂(CH₃COO)₂.", "r²SCAN+rVV10": 5.06, "HSE06-D3(BJ)": 4.61, "rev-vdW-DF2": 3.85, "RPBE": 0.84, "ωB97M-V": 5.15}, {"member": "3", "note": "[Hf with 3 CH₃COO] → [vacancy] + HfF(CH₃COO)₃.", "r²SCAN+rVV10": 5.48, "HSE06-D3(BJ)": 5.04, "rev-vdW-DF2": 4.23, "RPBE": 0.82, "ωB97M-V": 5.65}, {"member": "4", "note": "[Hf with 4 CH₃COO] → [vacancy] + Hf(CH₃COO)₄. By a learned potential, the surface with 4 CH₃COO on its Hf atom and 4 F fewer is metastable by about 0.9 eV.", "r²SCAN+rVV10": 4.78, "HSE06-D3(BJ)": 4.25, "rev-vdW-DF2": 3.55, "RPBE": -0.3, "ωB97M-V": 5.03}], "agreement": {"margin": 0.03, "all methods but RPBE": {"on_each_member's_sign": {"agree": 4, "disagree": 0}, "on_each_pair's_order": {"agree": 6, "disagree": 0}}, "all methods": {"on_each_member's_sign": {"agree": 3, "disagree": 1}, "on_each_pair's_order": {"agree": 2, "disagree": 3, "too_close_to_tell": 1}}, "HSE06-D3(BJ) against r²SCAN+rVV10": {"on_each_member's_sign": {"agree": 4, "disagree": 0}, "on_each_pair's_order": {"agree": 6, "disagree": 0}, "mean_difference": -0.462, "mean_absolute_difference_as_percent_of_the_mean_size": 9.3, "mean_absolute_difference_in_changes_between_members_as_percent_of_their_mean_size": 9.8}, "rev-vdW-DF2 against r²SCAN+rVV10": {"on_each_member's_sign": {"agree": 4, "disagree": 0}, "on_each_pair's_order": {"agree": 6, "disagree": 0}, "mean_difference": -1.19, "mean_absolute_difference_as_percent_of_the_mean_size": 24.0, "mean_absolute_difference_in_changes_between_members_as_percent_of_their_mean_size": 16.8}, "ωB97M-V against r²SCAN+rVV10": {"on_each_member's_sign": {"agree": 4, "disagree": 0}, "on_each_pair's_order": {"agree": 6, "disagree": 0}, "mean_difference": 0.143, "mean_absolute_difference_as_percent_of_the_mean_size": 2.9, "mean_absolute_difference_in_changes_between_members_as_percent_of_their_mean_size": 20.6}, "RPBE against r²SCAN+rVV10": {"on_each_member's_sign": {"agree": 3, "disagree": 1}, "on_each_pair's_order": {"agree": 2, "disagree": 3, "too_close_to_tell": 1}, "mean_difference": -4.37, "mean_absolute_difference_as_percent_of_the_mean_size": 88.2, "mean_absolute_difference_in_changes_between_members_as_percent_of_their_mean_size": 161.1}}}, {"quantity": "the energy of the whole removal from this site, in eV", "methods_and_checks": ["A model of a step in thermal atomic layer etching. Materials and reagents are varied systematically, so this pair needn't be a known or workable etch. Each value is the energy of its equation's right side less the left, so a large positive one is a very unfavourable step. What isn't in square brackets is a gas. Each gas is the one written molecule, though some would condense or form dimers, as those of Al and Ga do strongly. Plane-wave PAW DFT, with no zero-point terms. Learned potentials proposed the structures, r²SCAN+rVV10 converged them, and any other method is a single point on those. RPBE has no dispersion term, so can put a state that dispersion binds, as it does a large adsorbed molecule, far too high. This sort missed our check against the temperatures at which chlorosilanes and TiCl₄ begin to etch fluoride powders, which tests only an order. Over 17 cases, the energy of an atom's whole removal from one flat face in r²SCAN+rVV10 put 28 of 38 like pairs (74%) in the measured order, where the mark was 75% and chance gives 50%. Those cases rest on seven slabs, and no other ligand or sort of surface was tested. With two or more ligands on the atom, one search alone can miss a far lower form. "], "members": [{"member": "1", "note": "[surface] + CH₃COOH → [vacancy] + HfF₃(CH₃COO) + HF.", "r²SCAN+rVV10": 3.7, "HSE06-D3(BJ)": 3.29, "rev-vdW-DF2": 2.82, "RPBE": 1.1, "ωB97M-V": 3.72}, {"member": "2", "note": "[surface] + 2 CH₃COOH → [vacancy] + HfF₂(CH₃COO)₂ + 2 HF.", "r²SCAN+rVV10": 3.72, "HSE06-D3(BJ)": 3.33, "rev-vdW-DF2": 2.91, "RPBE": 1.4, "ωB97M-V": 3.69}, {"member": "3", "note": "[surface] + 3 CH₃COOH → [vacancy] + HfF(CH₃COO)₃ + 3 HF.", "r²SCAN+rVV10": 3.74, "HSE06-D3(BJ)": 3.4, "rev-vdW-DF2": 3.02, "RPBE": 1.74, "ωB97M-V": 3.7}, {"member": "4", "note": "[surface] + 4 CH₃COOH → [vacancy] + Hf(CH₃COO)₄ + 4 HF.", "r²SCAN+rVV10": 3.88, "HSE06-D3(BJ)": 3.58, "rev-vdW-DF2": 3.24, "RPBE": 2.21, "ωB97M-V": 3.82}], "agreement": {"margin": 0.03, "all methods but RPBE": {"on_each_member's_sign": {"agree": 4, "disagree": 0}, "on_each_pair's_order": {"agree": 3, "disagree": 0, "too_close_to_tell": 3}}, "all methods": {"on_each_member's_sign": {"agree": 4, "disagree": 0}, "on_each_pair's_order": {"agree": 3, "disagree": 0, "too_close_to_tell": 3}}, "HSE06-D3(BJ) against r²SCAN+rVV10": {"on_each_member's_sign": {"agree": 4, "disagree": 0}, "on_each_pair's_order": {"agree": 4, "disagree": 0, "too_close_to_tell": 2}, "mean_difference": -0.36, "mean_absolute_difference_as_percent_of_the_mean_size": 9.6, "mean_absolute_difference_in_changes_between_members_as_percent_of_their_mean_size": 67.9}, "rev-vdW-DF2 against r²SCAN+rVV10": {"on_each_member's_sign": {"agree": 4, "disagree": 0}, "on_each_pair's_order": {"agree": 4, "disagree": 0, "too_close_to_tell": 2}, "mean_difference": -0.763, "mean_absolute_difference_as_percent_of_the_mean_size": 20.3, "mean_absolute_difference_in_changes_between_members_as_percent_of_their_mean_size": 144.6}, "ωB97M-V against r²SCAN+rVV10": {"on_each_member's_sign": {"agree": 4, "disagree": 0}, "on_each_pair's_order": {"agree": 3, "disagree": 0, "too_close_to_tell": 3}, "mean_difference": -0.0275, "mean_absolute_difference_as_percent_of_the_mean_size": 1.0, "mean_absolute_difference_in_changes_between_members_as_percent_of_their_mean_size": 44.6}, "RPBE against r²SCAN+rVV10": {"on_each_member's_sign": {"agree": 4, "disagree": 0}, "on_each_pair's_order": {"agree": 4, "disagree": 0, "too_close_to_tell": 2}, "mean_difference": -2.15, "mean_absolute_difference_as_percent_of_the_mean_size": 57.1, "mean_absolute_difference_in_changes_between_members_as_percent_of_their_mean_size": 555.4}}}, {"quantity": "the energy of the whole removal from the bulk crystal, in eV", "methods_and_checks": ["A model of a step in thermal atomic layer etching. Materials and reagents are varied systematically, so this pair needn't be a known or workable etch. Each value is the energy of its equation's right side less the left, so a large positive one is a very unfavourable step. What isn't in square brackets is a gas. Each gas is the one written molecule, though some would condense or form dimers, as those of Al and Ga do strongly. Plane-wave PAW DFT, with no zero-point terms. Learned potentials proposed the structures, r²SCAN+rVV10 converged them, and any other method is a single point on those. RPBE has no dispersion term, so can put a state that dispersion binds, as it does a large adsorbed molecule, far too high. This sort missed our check against the temperatures at which chlorosilanes and TiCl₄ begin to etch fluoride powders, which tests only an order. Over 17 cases, the energy of an atom's whole removal from one flat face in r²SCAN+rVV10 put 28 of 38 like pairs (74%) in the measured order, where the mark was 75% and chance gives 50%. Those cases rest on seven slabs, and no other ligand or sort of surface was tested. With two or more ligands on the atom, one search alone can miss a far lower form. "], "members": [{"member": "1", "note": "[Hf's share of the crystal] + CH₃COOH → HfF₃(CH₃COO) + HF.", "r²SCAN+rVV10": 2.78, "HSE06-D3(BJ)": 2.45, "rev-vdW-DF2": 2.11, "RPBE": 0.78, "ωB97M-V": 2.81}, {"member": "2", "note": "[Hf's share of the crystal] + 2 CH₃COOH → HfF₂(CH₃COO)₂ + 2 HF.", "r²SCAN+rVV10": 2.79, "HSE06-D3(BJ)": 2.49, "rev-vdW-DF2": 2.2, "RPBE": 1.08, "ωB97M-V": 2.78}, {"member": "3", "note": "[Hf's share of the crystal] + 3 CH₃COOH → HfF(CH₃COO)₃ + 3 HF.", "r²SCAN+rVV10": 2.82, "HSE06-D3(BJ)": 2.55, "rev-vdW-DF2": 2.3, "RPBE": 1.42, "ωB97M-V": 2.78}, {"member": "4", "note": "[Hf's share of the crystal] + 4 CH₃COOH → Hf(CH₃COO)₄ + 4 HF.", "r²SCAN+rVV10": 2.96, "HSE06-D3(BJ)": 2.74, "rev-vdW-DF2": 2.52, "RPBE": 1.89, "ωB97M-V": 2.9}], "agreement": {"margin": 0.03, "all methods but RPBE": {"on_each_member's_sign": {"agree": 4, "disagree": 0}, "on_each_pair's_order": {"agree": 3, "disagree": 0, "too_close_to_tell": 3}}, "all methods": {"on_each_member's_sign": {"agree": 4, "disagree": 0}, "on_each_pair's_order": {"agree": 3, "disagree": 0, "too_close_to_tell": 3}}, "HSE06-D3(BJ) against r²SCAN+rVV10": {"on_each_member's_sign": {"agree": 4, "disagree": 0}, "on_each_pair's_order": {"agree": 4, "disagree": 0, "too_close_to_tell": 2}, "mean_difference": -0.28, "mean_absolute_difference_as_percent_of_the_mean_size": 9.9, "mean_absolute_difference_in_changes_between_members_as_percent_of_their_mean_size": 63.2}, "rev-vdW-DF2 against r²SCAN+rVV10": {"on_each_member's_sign": {"agree": 4, "disagree": 0}, "on_each_pair's_order": {"agree": 4, "disagree": 0, "too_close_to_tell": 2}, "mean_difference": -0.555, "mean_absolute_difference_as_percent_of_the_mean_size": 19.6, "mean_absolute_difference_in_changes_between_members_as_percent_of_their_mean_size": 133.3}, "ωB97M-V against r²SCAN+rVV10": {"on_each_member's_sign": {"agree": 4, "disagree": 0}, "on_each_pair's_order": {"agree": 3, "disagree": 0, "too_close_to_tell": 3}, "mean_difference": -0.02, "mean_absolute_difference_as_percent_of_the_mean_size": 1.2, "mean_absolute_difference_in_changes_between_members_as_percent_of_their_mean_size": 52.6}, "RPBE against r²SCAN+rVV10": {"on_each_member's_sign": {"agree": 4, "disagree": 0}, "on_each_pair's_order": {"agree": 4, "disagree": 0, "too_close_to_tell": 2}, "mean_difference": -1.54, "mean_absolute_difference_as_percent_of_the_mean_size": 54.4, "mean_absolute_difference_in_changes_between_members_as_percent_of_their_mean_size": 543.9}}}]}